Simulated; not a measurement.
{"formula": "Ba3Rh4Cu2", "space_group": "C2/m", "property": "orbital make-up of the electronic states", "method": {"name": "r²SCAN, with Löwdin's projections of the states", "program": "our DFT code", "known_error": "In our tests on 61 crystals, our DFT code and VASP agreed within 0.05 eV on a centre and 1 point on a share nine times in ten, but another choice of orbitals often changes a share by 10 to 60% of itself, and typically moves a centre by 0.1 eV, or by 0.3 for an early metal's d and 0.7 for a metal's p."}, "notes": ["Our DFT code projects the states on free atoms' orbitals, made orthogonal by Löwdin's method, and our own script averages over energy, so counts and shares are approximate.", "A shell's centre is the mean energy of the middle 80% of its filled states, over all its element's atoms, and its marks are the means around their 10% and 90% points. Its count includes its share of the bonds, so a formally empty shell has one too.", "Energies are from the Fermi level, and states are counted down to −12 eV, or −17 for Ba 5p. A shell may have gaps between its marks, so its centre is a mean and needn't be a level. Weight in a distant band can pull a mark far out, and the centre too.", "Densities of states are of both spins, and are converged to about 5%, except beside narrow peaks and in dips. Those at the Fermi level are averaged over about 0.1 eV, so beside a steep edge they take in its tail.", "The rest of the states lies in shells that aren't named, such as most elements' outer s, or in no orbital, as between the atoms. Most metals' empty p shells aren't projected on, so their neighbours' counts and shares take in part of that weight.", "The empty d shell of Ba is projected on for the shares, and not for the counts.", "The d shell of Ba is wide enough to take in part of the neighbours' states, so its weight at the Fermi level can be too high.", "These states are calculated without spin–orbit coupling, which would split Ba 5p."], "caution": "The crystal's structure or ground state is in some doubt; see the notes after the results.", "structure": {"cell": {"a": 11.217, "b": 4.479, "c": 8.643, "beta": 105.61}, "sites": [["Ba", "2a", 0, 0, 0], ["Ba", "4i", 0.3766, 0, 0.6249], ["Rh", "4i", 0.0842, 0, 0.6319], ["Rh", "4i", 0.237, 0, 0.9189], ["Cu", "4i", 0.3292, 0, 0.2258]], "relaxed_in": "r²SCAN", "starting_structure": "a calculated one from the Alexandria database"}, "values": {"filled_shells": {"Ba 5p": {"electrons_per_atom": 6.0, "centre_eV": -13.61, "lower_mark_eV": -14.1, "upper_mark_eV": -13.1}, "Rh 4d": {"electrons_per_atom": 8.6, "centre_eV": -2.13, "lower_mark_eV": -3.9, "upper_mark_eV": -0.7}, "Cu 3d": {"electrons_per_atom": 9.8, "centre_eV": -2.55, "lower_mark_eV": -3.5, "upper_mark_eV": -1.4}}, "states_at_the_fermi_level_per_eV_per_atom": 0.54, "mean_states_per_eV_per_atom_in_ranges_from_the_fermi_level": {"−1.5 to 0 eV": 1.22, "−0.3 to 0 eV": 0.57, "0 to 0.3 eV": 0.59, "0 to 1.5 eV": 0.6}, "shares_at_the_fermi_level_percent": {"Rh 4d": 65, "Ba 5d": 13, "Cu 3d": 6, "the rest": 16}, "states_at_the_fermi_level_per_eV_per_atom_of_its_element": {"Ba 5d": 0.21, "Rh 4d": 0.8, "Cu 3d": 0.15}}, "ground_state": {"method": "r²SCAN", "program": "our DFT code", "energy_above_hull_meV_per_atom": 8, "magnetic_order": "antiferromagnetic", "kind_of_order_is_decided_in_this_method": false}, "notes_on_the_results": {"notes": ["Within 1.5 eV of the Fermi level the density of states, per eV and atom and averaged over about 0.1 eV, is highest (2.24) at −1.45 eV. Within 1.5 eV of the Fermi level it is lowest (0.41) at +0.55 eV.", "The remaining notes are on the crystal's structure and ground state.", "The magnetic order is undecided, since the lowest states are too close to rank with confidence. DFT often gives a metal weak moments that the real one lacks, so this one's may not be real.", "The ground state leaves out spin–orbit coupling, which is strong on Rh, and can change or remove the moments, and with them the order and any gap."]}, "run_times": {"this_property": ["Our DFT code, r²SCAN single point with density of states, 2 runs (18 atoms, 256 k-points, 1,575-point k-mesh for the density of states, spin-polarised): 4.3 min each on 16 vCPUs (AMD EPYC).", "Of these, the runs added for the analysis of the shells (methods run: r²SCAN) used 68 vCPU-minutes.", "Of these, the runs added for the analysis of the Fermi level (methods run: r²SCAN) used 69 vCPU-minutes.", "A calculation may also rest on runs that weren't added for it."]}}